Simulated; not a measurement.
{"formula": "AgCu2SbS4", "space_group": "I-42m", "property": "Seebeck coefficient against doping and temperature", "of": {"carriers": "holes"}, "method": {"name": "Boltzmann equation at a constant relaxation time, on HSE06's bands with spin–orbit coupling", "program": "The DFT code and BoltzTraP2 26.3.1", "known_error": "In our tests on five undoped semimetals at 300 K, it had the wrong sign in two, and missed the measured coefficients by 8 to 79 μV/K, while it gave another, Fe₂VAl, a false gap of about 1 eV. In later tests with the DFT code on ScAs and WSi₂, whose bands overlap by over 1 eV, it had the right signs, and missed their small coefficients by up to 7 μV/K. In our tests on 16 doped crystals with gaps under 1 eV in r²SCAN, it missed 66 measured coefficients by 20 μV/K in the median, and nine in ten by under 70. Our tests had bands that were fitted to HSE06's levels at fewer k-points."}, "notes": ["Each mass is that of one parabolic band with as many holes and the same conductivity or Seebeck coefficient. Those are of the holes alone, and count the undoped crystal's own among them.", "The values without an axis are for grains of all orientations side by side.", "While one sign of carrier conducts, the coefficient depends on how the relaxation time changes with energy, and not on its length. The second set of values has scattering in proportion to the density of states, which in doped crystals missed measurements by more, nearly always falling short, and sometimes had the wrong sign.", "Doping only moves the Fermi level in the static crystal's bands, which is crude at 10²¹ per cm³. Phonon drag and polarons are left out, and whether the crystal can be so doped or so heated isn't calculated.", "The remaining notes are on the crystal's structure and ground state.", "r²SCAN puts Cu's and Ag's filled d levels too high, so such a compound's gap is typically 0.6 to 1.1 eV too narrow, and can close."], "caution": "Some of these results are doubtful; see the notes after them.", "structure": {"cell": {"a": 5.579, "c": 10.71}, "sites": [["Ag", "2a", 0, 0, 0], ["Cu", "4d", 0, 0.5, 0.25], ["Sb", "2b", 0, 0, 0.5], ["S", "8i", 0.2402, 0.2402, 0.3603]], "relaxed_in": "r²SCAN", "starting_structure": "a calculated one from the Alexandria database"}, "values": {"net_doping_per_cm3": [1e+18, 1e+19, 1e+20, 1e+21], "seebeck_coefficient_microvolt_per_K": {"300 K": [461, 278, 148, 59], "600 K": [625, 431, 252, 111], "900 K": [315, 502, 318, 151]}, "seebeck_coefficient_with_scattering_by_density_of_states_microvolt_per_K": {"300 K": [339, 156, 51, 29], "600 K": [466, 292, 131, 50], "900 K": [-377, 280, 198, 73]}, "seebeck_coefficient_by_axis_microvolt_per_K": {"a": {"300 K": [490, 302, 153, 60], "600 K": [635, 440, 256, 111], "900 K": [343, 507, 321, 152]}, "c": {"300 K": [424, 244, 139, 59], "600 K": [607, 415, 244, 110], "900 K": [264, 493, 312, 149]}}, "conductivity_over_relaxation_time_1e18_per_ohm_m_s": {"300 K": [0.049, 0.47, 4.0, 34], "600 K": [0.039, 0.39, 3.7, 33], "900 K": [0.057, 0.35, 3.4, 30]}, "conductivity_over_relaxation_time_by_axis_1e18_per_ohm_m_s": {"a": {"300 K": [0.041, 0.41, 4.0, 35], "600 K": [0.038, 0.38, 3.7, 33], "900 K": [0.055, 0.35, 3.4, 31]}, "c": {"300 K": [0.066, 0.59, 4.0, 33], "600 K": [0.042, 0.41, 3.7, 32], "900 K": [0.06, 0.35, 3.3, 29]}}, "undoped_seebeck_coefficient_microvolt_per_K": {"600 K": -341, "900 K": -180}, "undoped_seebeck_coefficient_with_scattering_by_density_of_states_microvolt_per_K": {"600 K": -608, "900 K": -402}, "undoped_seebeck_coefficient_by_axis_microvolt_per_K": {"a": {"600 K": -313, "900 K": -158}, "c": {"600 K": -384, "900 K": -216}}, "undoped_conductivity_over_relaxation_time_1e18_per_ohm_m_s": {"600 K": 0.0029, "900 K": 0.058}, "undoped_conductivity_over_relaxation_time_by_axis_1e18_per_ohm_m_s": {"a": {"600 K": 0.0026, "900 K": 0.054}, "c": {"600 K": 0.0034, "900 K": 0.067}}, "undoped_carriers_of_each_sign_per_cm3": {"600 K": 1.6e+16, "900 K": 4.5e+17}, "fermi_level_below_the_valence_band_top_eV": {"300 K": [-0.06, 0.0, 0.09, 0.25], "600 K": [-0.21, -0.09, 0.04, 0.23], "900 K": [-0.38, -0.22, -0.03, 0.2]}, "conductivity_mass_in_electron_masses": {"300 K": [0.57, 0.6, 0.71, 0.83], "600 K": [0.72, 0.73, 0.76, 0.86], "900 K": [0.82, 0.82, 0.83, 0.93]}, "seebeck_mass_in_electron_masses": {"300 K": [0.78, 0.85, 1.3, 2.0], "600 K": [1.4, 1.4, 1.6, 2.0], "900 K": [1.7, 1.8, 1.8, 2.1]}, "highest_power_factor_over_relaxation_time_1e10_W_per_m_K2_s": {"300 K": 13, "600 K": 40, "900 K": 69}, "doping_at_that_power_factor_per_cm3": {"300 K": 5e+20, "600 K": 9e+20, "900 K": 1e+21}, "seebeck_coefficient_at_that_power_factor_microvolt_per_K": {"300 K": 82, "600 K": 115, "900 K": 151}, "with_a_coefficient_of_at_least_100_microvolt_per_K": {"highest_power_factor_over_relaxation_time_1e10_W_per_m_K2_s": {"300 K": 12}, "doping_at_that_power_factor_per_cm3": {"300 K": 3e+20}, "seebeck_coefficient_at_that_power_factor_microvolt_per_K": {"300 K": 101}}, "gap_of_these_bands_eV": 0.72}, "ground_state": {"method": "r²SCAN", "program": "dft", "energy_above_hull_meV_per_atom": 18, "magnetic_order": "none"}, "notes_on_the_results": {"notes": ["HSE06's levels were calculated at every k-point. A rough fit to them, from r²SCAN's bands, served only to choose the first of those k-points.", "The bands have a gap of 0.72 eV, against next to no gap or overlap in r²SCAN with spin–orbit coupling. HSE06 was made self-consistent on a thin k-mesh, which can widen a narrow gap by about 0.05 eV.", "Within 0.3 eV of their top, the valence bands have maxima at Γ (one valley), at Γ (one valley, 0.12 eV lower) and at Γ (one valley, 0.14 eV lower).", "The sums count the calculated bands' states within 1.2 eV of the band edges, with BoltzTraP2's limit on the Fermi function's argument (fd._FD_XMAX) set to 60. For the second set, our script finds the mean squared velocity at each energy in bins of 0.005 meV, on up to eight randomly shifted k-meshes.", "BoltzTraP2 interpolated the bands from 169 k-points that symmetry leaves distinct, and misses further points near the edges by about 1 meV. As a check, the sums were repeated with those further points in the interpolation, with other random shifts. That changes the given tables of Seebeck coefficients and conductivities by 1% or less, with a coefficient's size taken as at least 86 μV/K and at most 500.", "If the real crystal has a gap, even HSE06 may leave it too narrow or closed, since the structure was relaxed without one, which can move the bonds that set it.", "The undoped crystal's own electrons and holes change the coefficient by 10 μV/K or more up to 10¹⁸ per cm³ at 900 K, and the second set's often at heavier doping and lower temperature too. Those values hang on the gap, and on giving electrons and holes the same relaxation time.", "The undoped values hang on the gap, and the coefficient above all on the assumption that electrons and holes have the same relaxation time. At 600 K they hold only for a perfect crystal, since a real one's defects can outnumber so few carriers. At 300 K so few carriers cross the gap that they aren't given.", "The highest power factor is sought among the dopings of 10¹⁷ to 10²¹ per cm³ that give the coefficient the carriers' own sign, and leave the Fermi level within 0.5 eV of the gap. At 900 K it is still rising at one of those limits. At 300 K its coefficient is under 100 μV/K in size, so the carriers' own conduction of heat would leave a poor thermoelectric."]}, "run_times": {"this_property": ["r²SCAN+SOC single point with band energies, 7 runs (8 atoms, 392 k-points): from 19 s (bands at 8 k-points) to 56 s (bands at 86 k-points) on 16 vCPUs (AMD EPYC), summing to 3.3 min.", "Gaussian-process model of a hybrid's correction to the bands, 4 runs: 2 s each on 4 vCPUs (AMD EPYC), summing to 8 s.", "HSE06+SOC single point with band energies, 8 runs (8 atoms, 3×3×3 k-mesh, light settings): from 60 s (bands at 5 k-points) to 12 min (bands at 100 k-points) on 16 vCPUs, summing to 34 min.", "BoltzTraP2, band interpolation and Boltzmann transport, 2 runs (8 atoms, 10 bands): 25 s (169 irreducible k-points) and 25 s (197 irreducible k-points) on 4 vCPUs (AMD EPYC).", "BoltzTraP2, band interpolation and search for valleys (8 atoms, 10 bands, 169 irreducible k-points): 15 s on 4 vCPUs (AMD EPYC).", "Together these used 9.9 vCPU-hours."]}}